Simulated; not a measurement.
{"formula": "BaAu2ZnIn", "space_group": "I-4m2", "property": "electric field gradients and quadrupole couplings", "method": {"name": "r²SCAN", "program": "dft", "known_error": "These runs use's own PAW data, which differ from the ground state's."}, "notes": ["The gradients are for atoms at rest. Vzz is the tensor's principal value of largest size. A coupling is the size of eQVzz/h, for the isotope's tabulated quadrupole moment Q (Stone, IAEA, INDC(NDS)-0833, 2021).", "Spin–orbit coupling is left out, which can move the gradients at and beside Au and In. In our tests it moved some heavy elements' by next to nothing, and Bi's in Bi₂Se₃ by over half."], "caution": "Some of these results are doubtful; see the notes after them.", "values": {"sites": {"Ba": {"Vzz_1e21_V_per_m2": 5.19, "asymmetry": 0.0, "isotope": "137Ba", "quadrupole_coupling_size_MHz": 29.6, "highest_NQR_line_MHz": 14.8}, "Au": {"Vzz_1e21_V_per_m2": 13.6, "asymmetry": 0.72, "Vzz_axis": "at right angles to c", "isotope": "197Au", "quadrupole_coupling_size_MHz": 179, "highest_NQR_line_MHz": 97.1}, "Zn": {"Vzz_1e21_V_per_m2": 1.3, "asymmetry": 0.0, "isotope": "67Zn", "quadrupole_coupling_size_MHz": 3.84, "highest_NQR_line_MHz": 1.15}, "In": {"Vzz_1e21_V_per_m2": -6.5, "asymmetry": 0.0, "isotope": "115In", "quadrupole_coupling_size_MHz": 121, "highest_NQR_line_MHz": 20.2}}}, "structure": {"cell": {"a": 4.54, "c": 11.975}, "sites": [["Ba", "2a", 0, 0, 0], ["Au", "4e", 0, 0, 0.3801], ["Zn", "2c", 0, 0.5, 0.25], ["In", "2d", 0, 0.5, 0.75]], "relaxed_in": "r²SCAN", "starting_structure": "a calculated one from the Alexandria database"}, "ground_state": {"method": "r²SCAN", "program": "dft", "energy_above_hull_meV_per_atom": 32, "magnetic_order": "none"}, "notes_on_the_results": {"notes": ["By Löwdin's projections in the DFT code, Au's d orbitals hold 9.70 electrons, and dxy + dx²−y² − (dxz + dyz)/2 − dz² is −0.02, with z along the axis of Vzz. These counts move charge from anions to cations, so they compare only between sites with like neighbours, and to about 0.03 electron. A positive imbalance makes Vzz more positive, but uneven p orbitals, which aren't counted, often outweigh it.", "The gradient at Au is less sure than the known error says. Those of linear gold(I) were 11 to 38% too small, and those of square-planar gold(III) up to 1.9 mm/s off, most of all where the measured one is near zero.", "At Ba, Zn and In, a coarser mesh of k-points may change the gradient by up to a quarter, or by 0.04 × 10²¹ V/m² where it is small."]}, "run_times": {"this_property": ["r²SCAN single point with electric field gradients (5 atoms, 3,200 k-points): 84 s on 4 vCPUs (Intel Xeon).", "r²SCAN single point with electric field gradients on a coarser k-mesh as a check (5 atoms, 1,600 k-points): 18 s on 4 vCPUs (Intel Xeon).", "r²SCAN single point (5 atoms, 864 k-points): 24 s on 4 vCPUs (AMD EPYC).", "Together these used 8.4 vCPU-minutes."]}}